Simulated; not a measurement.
{"formula": "CuSiO3·H2O", "space_group": "R-3", "property": "orbital make-up of the electronic states", "method": {"name": "r²SCAN+U (U = 3 eV on Cu), with Löwdin's projections of the states", "program": "our DFT code", "known_error": "In our tests on eleven compounds of Cr to Ni, VASP's U, which acts on other orbitals than our DFT code's, gave the d states 1 to 9 points more of the valence edge, in one made the lowest empty state another band's, and moved the d states' centre up by up to 0.4 eV and the anion's p down by up to 0.6 in the five where those were compared, while another choice of orbitals often changes a share by 10 to 60% of itself."}, "notes": ["Our DFT code projects the states on free atoms' orbitals, made orthogonal by Löwdin's method, and our own script averages over energy, so counts and shares are approximate.", "A shell's centre is the mean energy of the middle 80% of its filled states, over all its element's atoms, and its marks are the means around their 10% and 90% points. Its count includes its share of the bonds, so a formally empty shell has one too.", "What a shell has below the lowest energy that is counted, as in the 2s bands of N, O and F, is left out, so its count can be short.", "Energies are from the valence-band top, and states are counted down to −12 eV. A shell may have gaps between its marks, so its centre is a mean and needn't be a level. Weight in a distant band can pull a mark far out, and the centre too.", "The U lowers the filled states of the shell that it acts on and raises the empty ones, so these figures depend on its size.", "The shares of the highest filled and the lowest empty state are means over any states that are degenerate with them. Those within 0.3 eV can differ, since a flatter band nearby can outweigh that state.", "The rest of the states lies in shells that aren't named, such as most elements' outer s, or in no orbital, as between the atoms. Most metals' empty p shells aren't projected on, so their neighbours' counts and shares take in part of that weight.", "The remaining notes are on the crystal's structure and ground state.", "In our tests on ten oxides and oxychlorides of divalent Cu, the gap in r²SCAN with a U missed measured ones by 0.4 eV on average, and was from 1.0 too narrow to 0.4 too wide.", "r²SCAN+U can choose the wrong magnetic order, or give one to a crystal that really has none."], "caution": "The crystal's structure or ground state is in some doubt; see the notes after the results.", "values": {"filled_shells": {"Cu 3d": {"electrons_per_atom": 9.2, "centre_eV": -2.93, "lower_mark_eV": -5.3, "upper_mark_eV": -0.9}, "H 1s": {"electrons_per_atom": 0.4, "centre_eV": -7.23, "lower_mark_eV": -7.9, "upper_mark_eV": -4.1}, "Si 3p": {"electrons_per_atom": 0.9, "centre_eV": -4.81, "lower_mark_eV": -7.0, "upper_mark_eV": -1.9}, "O 2p": {"electrons_per_atom": 5.1, "centre_eV": -3.3, "lower_mark_eV": -7.1, "upper_mark_eV": -0.8}}, "shares_within_0.3_eV_of_the_valence_band_top_percent": {"O 2p": 72, "Cu 3d": 23, "Si 3p": 1, "the rest": 4}, "shares_within_0.3_eV_of_the_conduction_band_bottom_percent": {"Cu 3d": 70, "O 2p": 23, "Si 3p": 1, "the rest": 6}, "shares_of_the_highest_filled_state_percent": {"O 2p": 72, "Cu 3d": 23, "Si 3p": 1, "the rest": 3}, "shares_of_the_lowest_empty_state_percent": {"Cu 3d": 72, "O 2p": 20, "Si 3p": 1, "the rest": 7}}, "structure": {"cell": {"a": 14.592, "c": 7.744}, "sites": [["Cu", "18f", 0.0009, 0.4055, 0.4337], ["H", "18f", 0.0281, 0.153, 0.9538], ["H", "18f", 0.0621, 0.8846, 0.1907], ["Si", "18f", 0.0408, 0.8243, 0.5417], ["O", "18f", 0.0189, 0.7195, 0.4367], ["O", "18f", 0.0441, 0.8611, 0.0713], ["O", "18f", 0.0674, 0.5593, 0.3829], ["O", "18f", 0.072, 0.1803, 0.4158]], "relaxed_in": "r²SCAN+U (U = 3 eV on Cu)", "starting_structure": "a measured one from the Crystallography Open Database"}, "ground_state": {"method": "r²SCAN+U", "program": "our DFT code", "energy_above_hull_meV_per_atom": 7, "magnetic_order": "antiferromagnetic"}, "notes_on_the_results": {"notes": ["The remaining notes are on the crystal's structure and ground state.", "The electrons with a U may settle in several states, and this is the lowest that a search found in this cell."]}, "run_times": {"this_property": ["Our DFT code, r²SCAN+U single point with density of states (96 atoms, 3×3×3 k-mesh, 6×6×6 k-mesh for the density of states, spin-polarised): 7.6 min on 16 vCPUs (AMD EPYC)."]}}